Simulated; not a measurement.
{"formula": "BaCrO3", "space_group": "C222_1", "property": "band gap", "method": {"name": "HSE06, without phonons or spin–orbit coupling", "program": "dft", "known_error": "In our tests on 44 magnetic insulators of 3d metals, HSE06 missed the measured gap, mostly an edge of absorption, by 0.7 eV on average, and was usually too wide."}, "notes": ["Whether the gap is direct is judged in the zone of the magnetic cell, which is twice as large as the crystal's primitive cell and folds its bands.", "HSE06 can hold up moments and open a false gap in a compound that is really a metal, as many with one d electron or a mixed valence are.", "The remaining notes are on the crystal's structure and ground state.", "r²SCAN+U can choose the wrong magnetic order, or give one to a crystal that really has none.", "With a U, an order of the d orbitals can distort a crystal far more than it really does."], "values": {"band_gap_eV": 1.99, "gap_type": "direct", "least_direct_gap_eV": 1.99, "sizes_of_the_largest_moments_within_atomic_spheres_μB": {"Cr": 1.7}}, "structure": {"cell": {"a": 5.64, "b": 9.814, "c": 32.244}, "sites": [["Ba", "4b", 0, 0.1727, 0.25], ["Ba", "8c", 0.0089, 0.1634, 0.6784], ["Ba", "8c", 0.0176, 0.4998, 0.6058], ["Ba", "8c", 0.0217, 0.1666, 0.5399], ["Cr", "4a", 0.4832, 0, 0], ["Cr", "8c", 0.0041, 0.4976, 0.71], ["Cr", "8c", 0.0109, 0.1666, 0.3541], ["Cr", "8c", 0.0147, 0.1677, 0.4345], ["O", "4b", 0, 0.65, 0.25], ["O", "8c", 0.01, 0.3413, 0.3209], ["O", "8c", 0.0192, 0.0207, 0.3944], ["O", "8c", 0.0265, 0.3293, 0.4654], ["O", "8c", 0.2029, 0.2413, 0.1066], ["O", "8c", 0.2118, 0.4196, 0.9666], ["O", "8c", 0.2224, 0.0822, 0.0342], ["O", "8c", 0.2218, 0.433, 0.2506], ["O", "8c", 0.234, 0.2392, 0.3937], ["O", "8c", 0.2355, 0.0898, 0.1772], ["O", "8c", 0.238, 0.411, 0.8219]], "relaxed_in": "r²SCAN+U (U = 1 eV on Cr)", "starting_structure": "a calculated one from the Materials Project"}, "ground_state": {"method": "r²SCAN+U", "program": "dft", "energy_above_hull_meV_per_atom": 58, "band_gap_eV": 0.45, "magnetic_order": "antiferromagnetic"}, "notes_on_the_results": {"notes": ["The remaining notes are on the crystal's structure and ground state.", "The crystal's relaxation began in space group P6_3/mmc with 70 atoms in the primitive cell, and didn't keep that symmetry."]}, "run_times": {"this_property": ["HSE06 single point with band energies (140 atoms, 6 k-points, bands at 2 k-points, spin-polarised): 10 min on 32 vCPUs (AMD EPYC)."]}}